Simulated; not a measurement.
{"formula": "Ta2O5", "space_group": "C2/c", "property": "barrier to an ion's migration", "of": {"ion": "O", "charge": -2, "mechanism": "vacancy", "path": "the easiest"}, "method": {"name": "r²SCAN in a supercell, on paths from nudged elastic bands in the learned potential PET-MAD", "program": "The DFT code, with UPET 0.3.1 and ASE 3.30 for the paths", "known_error": "For doubly charged ions in crystals without moments we have compared only four barriers with measurements, which plain r²SCAN missed by 0.1 to 0.3 eV, three of them too low."}, "notes": ["The barrier is the least energy, above the lowest form of one isolated vacancy, at which the hops that were found join into an endless path. The energy to make the vacancy, its binding to other defects, and zero-point motion are left out.", "The supercell has 84 atoms and repeats every 10.4 Å, with the crystal's lattice held. The vacancy is made by removing O²⁻, against a uniform background charge, so no polaron goes with it.", "The potential's own values and the size corrections come from structures that the learned potential PET-MAD relaxed and DFT didn't. The potential was trained on r²SCAN, and has no notion of charge.", "Each energy has its own size correction, for the strain between the defect and its periodic copies, which the potential finds in a cell of 252 atoms. By a sum over point charges, the charge's interaction with its copies makes the barrier too high by about 0.5 eV divided by the static permittivity, which wasn't calculated.", "An element's sites are numbered in the order in which the structure lists them.", "Fixed settings of the search for hops, unless a run says otherwise: BFGS relaxes the defect's forms to 0.015 eV/Å or for 150 steps, whichever comes first. A band starts with 5 to 9 images between its ends, and has springs of 1 eV/Å² and the improved tangent. FIRE moves it to 0.3 eV/Å or for 25 steps, and then, with its top image climbing and looser limits for the others, to 0.04 eV/Å or for 80 steps. A band that passes a resting place is split there. A top image that hasn't settled is then moved on its own, by BFGS. A hop is given up if its ends relax to other places, if over 0.12 eV/Å is left on its top image, or if an atom jumps over 2.2 Å between images. In a larger cell BFGS relaxes each form and saddle to 0.01 eV/Å or for 110 steps, with a saddle kept from moving along its band. Any band still running 120 minutes into the search is stopped, and so is any relaxation at 180 minutes.", "Fixed settings of DFT's correction of a hop: it takes up to 10 quasi-Newton steps, which start from the potential's force constants and move no atom over 0.2 Å. They end once the next is predicted to change the energy by under 0.02 eV, or 0.06 after the last that is allowed, and that change is added. A saddle whose first forces reach 0.15 eV/Å (rms) is also tested by a step off it.", "The values leave out spin–orbit coupling.", "The remaining notes are on the crystal's structure and ground state.", "In a wide-gap oxide of Ti, V, Nb, Ta, Mo or W, the gap in r²SCAN is typically 0 to 15% below the measured edge of absorption, by our tests."], "caution": "Some of these results are doubtful; see the notes after them.", "structure": {"cell": {"a": 12.82, "b": 4.867, "c": 5.534, "beta": 103.83}, "sites": [["Ta", "8f", 0.1402, 0.2463, 0.2654], ["O", "4e", 0, 0.1031, 0.25], ["O", "8f", 0.1102, 0.4453, 0.9751], ["O", "8f", 0.2049, 0.0706, 0.6275]], "relaxed_in": "r²SCAN", "starting_structure": "a calculated one from the Open Quantum Materials Database"}, "values": {"barrier_eV": 1.36, "path_crosses_the_crystal": "along b", "hops_calculated_in_DFT": [{"between": "O2 and O3", "length_Å": 2.69, "saddle_above_the_lowest_form_eV": 1.25}, {"between": "O2 and O3", "length_Å": 2.83, "saddle_above_the_lowest_form_eV": 1.36}], "neighbours_of_the_moving_ion": {"at_the_limiting_saddle": "1 Ta at 1.80 Å and 5 O at 2.68 to 2.75 Å", "nearest_other_atom_there": "Ta at 2.72 Å", "nearest_Ta_there_had_they_not_moved": "1.48 Å", "nearest_Ta_when_it_is_on_its_lattice_site": "3 at 1.99 to 2.15 Å"}, "size_correction_in_the_barrier_eV": 0.0, "by_the_learned_potential_alone": {"barrier_eV": 1.38, "energies_along_the_limiting_hop_without_size_correction_eV": [0.0, 0.28, 0.66, 1.1, 1.38, 0.94, 0.51], "limiting_hop_bows_by_Å": 0.3}}, "ground_state": {"method": "r²SCAN", "program": "dft", "energy_above_hull_meV_per_atom": 0, "magnetic_order": "none"}, "notes_on_the_results": {"notes": ["As the potential relaxes it, without DFT, the vacancy is lowest at O2. It is 0.53 eV higher at O3 and 0.78 eV higher at O1.", "On the potential's vacancy and saddle, r²SCAN found forces of 0.11 eV/Å (rms). Relaxing them in r²SCAN moved atoms by up to 0.03 Å. That took 1 step for the vacancy and 1 step for the saddle.", "No barrier is given for all three directions, since DFT didn't settle the saddle in 10 steps from the learned potential's structure.", "In the supercell the potential has 1.38 eV for the saddle that limits its own easiest path, and on the same structures, with no atom moved, a second potential, PET-OMat, has 1.41 eV.", "The search follows a limited number of forms and hops, and can miss a lower path. Of 23 candidate hops, 10 were followed to a saddle."]}, "run_times": {"this_property": ["The learned potential PET-MAD, relaxations and nudged elastic bands for a vacancy's hops (83 atoms, at least 10 paths, minima and saddles relaxed again with 251 atoms): 13 min on 16 vCPUs (AMD EPYC).", "The learned potential PET-MAD, finite-difference Hessian to precondition DFT's steps, 3 runs (83 atoms): 59 to 66 s each on 4 vCPUs (AMD EPYC), summing to 3.1 min.", "r²SCAN single point, 6 runs (83 atoms, 1 k-point, charged cell): 48 to 60 s each on 4 vCPUs, summing to 5.2 min.", "Together these used 3.9 vCPU-hours."]}}